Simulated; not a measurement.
{"formula": "CaLa2ZrAs4", "space_group": "P2/m", "property": "Bader charges", "method": {"name": "r²SCAN+rVV10, with Bader's analysis of the density", "program": "our DFT code", "known_error": "In our tests on over 100 crystals, our DFT code's and VASP's mean charges of an element differed by 0.01 e in the median, and by about 0.3 e at most, in perchlorates, where our DFT code's match a calculation with all the electrons."}, "notes": ["A Bader charge is not an oxidation state: in a salt it's usually smaller, and in an alloy it also counts how the atoms share the space.", "Our own script averages the atoms' charges, and gives any maximum of the density on a bond between two like atoms of a non-metal or metalloid to those atoms.", "Electrons between the atoms, as in an electride, count as an atom's unless the density has a maximum there."], "structure": {"cell": {"a": 7.186, "b": 4.182, "c": 7.292, "beta": 109.22}, "sites": [["Ca", "1a", 0, 0, 0], ["La", "1e", 0.5, 0.5, 0], ["La", "1g", 0.5, 0, 0.5], ["Zr", "1f", 0, 0.5, 0.5], ["As", "2m", 0.2257, 0, 0.7315], ["As", "2n", 0.2325, 0.5, 0.2591]], "relaxed_in": "r²SCAN+rVV10", "starting_structure": "a calculated one from the Alexandria database"}, "values": {"mean_charges_e": {"Ca": 1.4, "La": 1.63, "Zr": 1.83, "As": -1.62}, "mean_basin_volumes_Å3": {"Ca": 13.5, "La": 22.4, "Zr": 15.5, "As": 33.3}}, "ground_state": {"method": "r²SCAN+rVV10", "program": "our DFT code", "energy_above_hull_meV_per_atom": 65, "magnetic_order": "none"}, "run_times": {"this_property": ["Our DFT code, r²SCAN+rVV10 single point with Bader charges (8 atoms, 420 k-points): 15 s on 16 vCPUs (AMD EPYC)."]}}